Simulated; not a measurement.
{"formula": "La2Pt4GaAs3", "space_group": "P-4m2", "property": "plasma frequency and Fermi velocity", "method": {"name": "r²SCAN", "program": "The DFT code and BoltzTraP2 26.3.1", "known_error": "In our tests on 28 metals, its plasma frequencies missed the measured ones by 13% in the median and were mostly too high, most of all in the magnets Fe and FeSn, at 1.7 and 2.6 times the measured."}, "notes": ["BoltzTraP2 interpolated the bands from 660 irreducible k-points. The sums over the Fermi surface are at 300 K, without spin–orbit coupling. The plasma frequency is Drude's, unscreened. All electrons are taken to have one mean free path λ, which isn't calculated. Correlations that make electrons heavier are left out."], "structure": {"cell": {"a": 4.398, "c": 10.131}, "sites": [["La", "2g", 0, 0.5, 0.2457], ["Pt", "1a", 0, 0, 0], ["Pt", "1b", 0.5, 0.5, 0], ["Pt", "2g", 0, 0.5, 0.6231], ["Ga", "1c", 0.5, 0.5, 0.5], ["As", "1d", 0, 0, 0.5], ["As", "2g", 0, 0.5, 0.8674]], "relaxed_in": "r²SCAN", "starting_structure": "a calculated one from the Alexandria database"}, "values": {"plasma_frequency_eV": 4.07, "rms_fermi_velocity_1e5_m_per_s": 5.93, "resistivity_times_mean_free_path_1e-16_ohm_m2": 18.2, "lowest_plasma_frequency_eV": 3.39, "highest_plasma_frequency_eV": 4.37, "resistivity_times_mean_free_path_along_best_axis_1e-16_ohm_m2": 15.8, "resistivity_times_mean_free_path_along_worst_axis_1e-16_ohm_m2": 26.3}, "ground_state": {"method": "r²SCAN", "program": "dft", "energy_above_hull_meV_per_atom": 88, "magnetic_order": "none"}, "notes_on_the_results": {"notes": ["The plasma frequency is 4.37 eV in the ab plane and 3.39 along c, with a root mean square of 4.07. On their own k-mesh, these sums have 0.35 states per eV and atom at the Fermi level.", "The resistivity times λ is 15.8 × 10⁻¹⁶ Ω m² in the ab plane and 26.3 along c, with a harmonic mean of 18.2."]}, "run_times": {"this_property": ["r²SCAN single point with band energies (10 atoms, 256 k-points, bands at 50 k-points): 23 s on 4 vCPUs (AMD EPYC).", "r²SCAN single point with band energies, 6 runs (10 atoms, 256 k-points): from 14 s (bands at 115 k-points) to 1.9 min (bands at 320 k-points) on 16 vCPUs, summing to 4.0 min.", "BoltzTraP2, band interpolation and Boltzmann transport, 4 runs (10 atoms): from 4 s (5 bands, 50 irreducible k-points) to 7 s (6 bands, 660 irreducible k-points) on 4 vCPUs (AMD EPYC), summing to 21 s.", "Together these used 67 vCPU-minutes."]}}